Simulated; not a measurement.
{"formula": "Gd3CI3", "space_group": "P2_1/m", "property": "orbital make-up of the electronic states", "method": {"name": "r²SCAN+rVV10, with Löwdin's projections of the states", "program": "our DFT code", "known_error": "In our tests on 61 crystals, our DFT code and VASP agreed within 0.05 eV on a centre and 1 point on a share nine times in ten, but another choice of orbitals often changes a share by 10 to 60% of itself, and typically moves a centre by 0.1 eV, or by 0.3 for an early metal's d and 0.7 for a metal's p."}, "notes": ["Our DFT code projects the states on free atoms' orbitals, made orthogonal by Löwdin's method, and our own script averages over energy, so counts and shares are approximate.", "The values leave out spin–orbit coupling.", "The remaining notes are on the crystal's structure and ground state.", "r²SCAN+rVV10 can choose the wrong magnetic order, or give one to a crystal that really has none."], "caution": "The crystal's structure or ground state is in some doubt; see the notes after the results.", "structure": {"cell": {"a": 8.653, "b": 3.926, "c": 11.819, "beta": 92.12}, "sites": [["Gd", "2e", 0.0837, 0.25, 0.4009], ["Gd", "2e", 0.1138, 0.25, 0.8206], ["Gd", "2e", 0.7034, 0.25, 0.3826], ["C", "2e", 0.1173, 0.25, 0.6173], ["I", "2e", 0.1481, 0.25, 0.1225], ["I", "2e", 0.6157, 0.25, 0.6345], ["I", "2e", 0.6173, 0.25, 0.1238]], "relaxed_in": "r²SCAN+rVV10", "starting_structure": "a calculated one from the Materials Project"}, "values": {"filled_shells": null, "shares_of_the_band_edges_percent": null}, "ground_state": {"method": "r²SCAN+rVV10", "program": "our DFT code", "energy_above_hull_meV_per_atom": 0, "magnetic_order": "antiferromagnetic"}, "notes_on_the_results": {"notes": ["A run for this analysis departs from the ground state's: a moment differs by 14.04 μB. So one of the two isn't converged, or they are in different states. For that reason its figures, which follow, don't count as the crystal's values. Filled states per atom, of the shells that this analysis covers, with their centre, and in brackets their mean energies around the 10% and the 90% mark: Gd 5d, 2.1 electrons at −3.14 eV (−9.51 to −0.40); Gd 4f, 7.0 electrons at −5.60 eV (−5.92 to −5.23); C 2p, 3.2 electrons at −2.27 eV (−3.02 to −1.84); I 5p, 5.2 electrons at −4.66 eV (−5.98 to −3.42). Energies are from the valence-band top, and states are counted down to −12 eV, or −17 for Gd 5d, C 2p and I 5p. A shell may have gaps between its marks, and a little weight in a distant band can pull either one far out. The d shell of Gd is wide enough to take in part of its neighbours' states, so its count can be too high.", "A run for this analysis departs from the ground state's: a moment differs by 14.04 μB. So one of the two isn't converged, or they are in different states. For that reason its figures, which follow, don't count as the crystal's values. States within 0.3 eV of the valence-band top: 84% Gd 5d, 6% I 5p, 4% Gd 4f, 3% C 2p and 4% in other orbitals. The highest filled state itself is 83% Gd 5d, 6% I 5p, 4% Gd 4f, 2% C 2p and 5% in other orbitals. The d shell of Gd is wide enough to take in part of its neighbours' states, so its share can be too high. States within 0.3 eV of the conduction-band bottom: 76% Gd 5d, 10% Gd 4f, 5% I 5p, 4% C 2p and 6% in other orbitals. The lowest empty state itself is 84% Gd 5d, 7% Gd 4f, 3% C 2p, 2% I 5p and 3% in other orbitals. The analysis covers only Gd 5d, Gd 4f, C 2p and I 5p, so any other shell, such as the s of Gd, counts among the other orbitals, however large its part.", "The remaining notes are on the crystal's structure and ground state.", "Learned potentials relaxed some other structures of this formula and put them higher, and DFT didn't calculate them, so one may still be lower.", "In r²SCAN+rVV10, a gap as narrow as this crystal's is often half the real one, or less."]}, "run_times": {"this_property": ["Our DFT code, r²SCAN+rVV10 single point with density of states (14 atoms, 96 k-points, 490-point k-mesh for the density of states, spin-polarised): 26 min on 16 vCPUs (AMD EPYC).", "Our DFT code, r²SCAN+rVV10 single point with density of states (14 atoms, 220 k-points, 490-point k-mesh for the density of states, spin-polarised): 38 min on 32 vCPUs (AMD EPYC).", "Our DFT code, r²SCAN+rVV10 single point with density of states, with its SCF unconverged (14 atoms, 220 k-points, 490-point k-mesh for the density of states, spin-polarised): 15 min on 16 vCPUs (AMD EPYC).", "Together these used 31 vCPU-hours."]}}